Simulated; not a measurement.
{"formula": "MnPt5As", "space_group": "P4/mmm", "property": "electric field gradients and quadrupole couplings", "method": {"name": "r²SCAN", "program": "dft", "known_error": "In our tests on 74 crystals, none a known magnet or with a U, 83 quadrupole couplings lay typically 10% from the measured ones, but small ones can be far off, and in four salts with nearly degenerate d orbitals Fe's Mössbauer splittings were mostly 1.6 to 3 times too large."}, "notes": ["The gradients are for atoms at rest. Vzz is the tensor's principal value of largest size. A coupling is the size of eQVzz/h, for the isotope's tabulated quadrupole moment Q (Stone, IAEA, INDC(NDS)-0833, 2021). A site's number counts its element's sites in the structure's order.", "Spin–orbit coupling is left out, which can move the gradients at and beside Pt. In our tests it moved some heavy elements' by next to nothing, and Bi's in Bi₂Se₃ by over half.", "The gradients are those of the magnetic state, whose order, uneven filling of the orbitals or slight distortion can give a site a gradient or an asymmetry that the structure's symmetry forbids. Where it makes a site's atoms differ, the largest is given. An NQR line leaves out the hyperfine field of that order, which would split it.", "The remaining notes are on the crystal's structure and ground state.", "r²SCAN can give a metal moments that are too large, or that the real one lacks, and can choose the wrong order."], "caution": "Some of these results are doubtful; see the notes after them.", "values": {"sites": {"Mn": {"Vzz_1e21_V_per_m2": -0.05, "asymmetry": 0.0, "isotope": "55Mn", "quadrupole_coupling_size_MHz": 0.423, "highest_NQR_line_MHz": 0.127}, "Pt1": {"Vzz_1e21_V_per_m2": null}, "Pt2": {"Vzz_1e21_V_per_m2": null}, "As": {"Vzz_1e21_V_per_m2": 2.94, "asymmetry": 0.0, "Vzz_axis": "along c", "isotope": "75As", "quadrupole_coupling_size_MHz": 22.1, "highest_NQR_line_MHz": 11.0}}}, "structure": {"cell": {"a": 3.947, "c": 7.104}, "sites": [["Mn", "1a", 0, 0, 0], ["Pt", "1c", 0.5, 0.5, 0], ["Pt", "4i", 0, 0.5, 0.2772], ["As", "1d", 0.5, 0.5, 0.5]], "relaxed_in": "r²SCAN", "starting_structure": "a calculated one, made by putting other elements into a structure from the Materials Project or the Crystallography Open Database and relaxing it with the learned potential PET-OMat"}, "ground_state": {"method": "r²SCAN", "program": "dft", "energy_above_hull_meV_per_atom": 0, "magnetic_order": "ferromagnetic"}, "notes_on_the_results": {"notes": ["In 10²¹ V/m², Vzz comes out as −4.21 (asymmetry 0.00) at Pt1 and +6.38 (asymmetry 0.47) at Pt2. That isn't given as a value, since it's what is left of large parts that cancel, on which our codes have disagreed.", "By Löwdin's projections, As's p orbital along the axis of Vzz holds 1.15 electrons, and the two across it 1.20 each on average. These counts move charge from anions to cations, so they compare only between sites with like neighbours, and to about 0.03 electron. In our tests an imbalance of under 0.2 electron followed the gradient poorly.", "At Mn, a coarser mesh of k-points may change the gradient by up to a quarter, or by 0.04 × 10²¹ V/m² where it is small."]}, "run_times": {"this_property": ["r²SCAN single point with electric field gradients, 2 runs (7 atoms, spin-polarised): 38 s (1,690 k-points) and 68 s (3,584 k-points) on 16 vCPUs (AMD EPYC).", "r²SCAN single point (7 atoms, 784 k-points, spin-polarised): 68 s on 4 vCPUs (AMD EPYC).", "Together these used 33 vCPU-minutes."]}}